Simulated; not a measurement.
{"formula": "Nb2Rh2GaBi", "space_group": "I-42d", "property": "effective masses", "method": {"name": "r²SCAN without spin–orbit coupling or phonons, as the bare bands' conductivity masses, averaged over each edge's carriers at 300 K", "program": "The DFT code and BoltzTraP2 26.3.1", "known_error": "We have no test on the edges of a gap that may lie between d levels, whose masses depend strongly on the functional."}, "notes": ["A carrier's mass is the harmonic mean over directions.", "The distance to the next band is the least at one k-point, among the states within 0.1 eV of the edge.", "Spin–orbit coupling on its heavy atoms can change the masses markedly.", "Spin–orbit coupling splits a degenerate valence top, and can make the holes' density-of-states mass lighter.", "The remaining notes are on the crystal's structure and ground state.", "In an intermetallic compound, boride, carbide or silicide of a transition metal, the gap in r²SCAN can be too wide as well as too narrow."], "values": {"electron_mass_mₑ": 0.31, "electron_masses_by_direction_mₑ": {"in the ab plane": 0.25, "along c": 0.61}, "electron_density_of_states_mass_mₑ": 0.5, "effective_density_of_conduction_states_at_300_K_per_cm3": 8.9e+18, "conduction_bottom_at": "Γ", "distance_to_the_next_conduction_band_eV": 0.0, "hole_mass_mₑ": 0.68, "hole_masses_by_direction_mₑ": {"in the ab plane": 0.52, "along c": 1.9}, "hole_density_of_states_mass_mₑ": 1.2, "effective_density_of_valence_states_at_300_K_per_cm3": 3.2e+19, "valence_top_at": "Γ", "distance_to_the_next_valence_band_eV": 0.0}, "structure": {"cell": {"a": 6.135, "c": 12.218}, "sites": [["Nb", "8c", 0, 0, 0.2425], ["Rh", "8d", 0.2362, 0.25, 0.125], ["Ga", "4a", 0, 0, 0], ["Bi", "4b", 0, 0, 0.5]], "relaxed_in": "r²SCAN", "starting_structure": "a calculated one from the Open Quantum Materials Database"}, "ground_state": {"method": "r²SCAN", "program": "dft", "energy_above_hull_meV_per_atom": 49, "magnetic_order": "none"}, "notes_on_the_results": {"notes": ["Two bands meet at the valence top, to within 5 meV."]}, "run_times": {"this_property": ["r²SCAN single point with band energies (12 atoms, 5×5×5 k-mesh, bands at 30 k-points): 21 s on 4 vCPUs (AMD EPYC).", "r²SCAN single point with band energies, 5 runs (12 atoms, 5×5×5 k-mesh): from 18 s (bands at 143 k-points) to 28 s (bands at 320 k-points) on 16 vCPUs (AMD EPYC), summing to 2.0 min.", "BoltzTraP2, band interpolation and Boltzmann transport (12 atoms, 7 bands, 530 irreducible k-points): 17 s on 4 vCPUs (AMD EPYC).", "Together these used 35 vCPU-minutes."]}}